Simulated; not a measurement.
{"formula": "AgZn4", "space_group": "Immm", "property": "plasma frequency and Fermi velocity", "method": {"name": "r²SCAN", "program": "The DFT code and BoltzTraP2 26.3.1", "known_error": "In our tests on 28 metals, its plasma frequencies missed the measured ones by 13% in the median and were mostly too high, most of all in the magnets Fe and FeSn, at 1.7 and 2.6 times the measured."}, "notes": ["BoltzTraP2 interpolated the bands from 6233 irreducible k-points. The sums over the Fermi surface are at 300 K, without spin–orbit coupling. The plasma frequency is Drude's, unscreened. All electrons are taken to have one mean free path λ, which isn't calculated. Correlations that make electrons heavier are left out."], "values": {"plasma_frequency_eV": 8.59, "rms_fermi_velocity_1e5_m_per_s": 13.1, "resistivity_times_mean_free_path_1e-16_ohm_m2": 9.18, "lowest_plasma_frequency_eV": 7.44, "highest_plasma_frequency_eV": 9.4, "resistivity_times_mean_free_path_along_best_axis_1e-16_ohm_m2": 7.87, "resistivity_times_mean_free_path_along_worst_axis_1e-16_ohm_m2": 11.8}, "structure": {"cell": {"a": 2.948, "b": 3.674, "c": 13.667}, "sites": [["Ag", "2a", 0, 0, 0], ["Zn", "4i", 0, 0, 0.2017], ["Zn", "4i", 0, 0, 0.3961]], "relaxed_in": "r²SCAN", "starting_structure": "a calculated one from the Alexandria database"}, "ground_state": {"method": "r²SCAN", "program": "dft", "energy_above_hull_meV_per_atom": 37, "magnetic_order": "none"}, "notes_on_the_results": {"notes": ["The plasma frequency is 9.40 eV along b, 8.80 along a and 7.44 along c, with a root mean square of 8.59. On their own k-mesh, these sums have 0.24 states per eV and atom at the Fermi level.", "The resistivity times λ is 7.87 × 10⁻¹⁶ Ω m² along b, 8.71 along a and 11.8 along c, with a harmonic mean of 9.18.", "The remaining notes are on the crystal's structure and ground state.", "The crystal's relaxation began in space group P-1 with 5 atoms in the primitive cell, and ended within 0.03 Å of the higher symmetry of space group Immm."]}, "run_times": {"this_property": ["r²SCAN single point with band energies, 4 runs (5 atoms, 675 k-points): from 18 s (bands at 295 k-points) to 31 s (bands at 320 k-points) on 4 vCPUs (Intel Xeon), summing to 1.7 min.", "r²SCAN single point with band energies, 8 runs (5 atoms, 675 k-points): from 7 s (bands at 757 k-points) to 19 s (bands at 1,030 k-points) on 16 vCPUs (Intel Xeon), summing to 93 s.", "BoltzTraP2, band interpolation and Boltzmann transport, 3 runs (5 atoms): from 8 s (4 bands, 295 irreducible k-points) to 21 s (3 bands, 2,061 irreducible k-points) on 4 vCPUs (AMD EPYC), summing to 43 s.", "BoltzTraP2, band interpolation and Boltzmann transport (5 atoms, 4 bands, 6,233 irreducible k-points): 1.9 min on 32 vCPUs (AMD EPYC).", "Together these used 95 vCPU-minutes."]}}